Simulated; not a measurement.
{"property": "capture of carriers at a defect's level", "host": "monoclinic HfO₂", "formula": "HfO2", "space_group": "P2_1/c", "defect": "an interstitial F", "symbol": "F_i", "level": "(+1/0)", "method": "Every value is calculated by DFT, and not measured, in our plane-wave PAW DFT code. Each is under its method's name: the screened hybrid HSE06; DD-r²SCAN, which is r²SCAN with a share of 1/ε∞ = 0.22 of unscreened exact exchange; the middle-range hybrid HISS; or plain r²SCAN, whose gap is too narrow. The cell has 144 sites, on r²SCAN's lattice, with one mean-value k-point and smooth cutoffs centred on 510 eV (HSE06 and HISS) and 570 eV (DD-r²SCAN and r²SCAN). Each charge's start came from a search of many sites, shapes and spins in r²SCAN and HSE06, on an earlier build. HSE06 relaxed those starts. To find two states that a downhill path joins, one charge's structure is then given the other charge and relaxed. Each method relaxed both states at those spins, and followed each along the line through the minima, with closed shells kept unpolarised. Lower electronic states were searched for at both minima's structures, and not at the other points. The points take a looser SCF tolerance than the default, which moved a test's energy by under 0.2 meV. Where the carrier leaves its orbital on the defect, the difference of the two curves is extended as a straight line. Levels have Kumagai and Oba's correction (Phys. Rev. B 89, 195205), and count from that method's own band edges. The ions beyond the cell are added, as a second vibration that a point charge displaces, to the relaxation energies, Huang–Rhys factors, light, barriers and cross-sections. Cross-sections follow Alkauskas, Yan and Van de Walle (Phys. Rev. B 90, 075202), on each method's anharmonic curves. All take HSE06's electron–phonon coupling with the bands within 26 meV of the edge, uncorrected for the cell's charge, and a point charge's Sommerfeld factor at HSE06's harmonic mean mass. That analysis is by our own code. There is no spin–orbit coupling, dispersion term, vibrational entropy or narrowing of the gap by vibrations.", "lab_check": {"result": "This kind missed most of the marks that were set before it was compared with measurements. Only its levels passed. The figures are HSE06's, mostly for Si, Ge and GaN, and no gate oxide or silicon nitride was checked.", "levels": "Passed in HSE06 and DD-r²SCAN, and missed in the other two. 55 of 57 were found, and missed by 0.13 eV on average (10% of the gap), and by up to 0.67. DD-r²SCAN's missed by 0.13, HISS's by 0.18 and r²SCAN's by 0.28. Differences within a host missed by 0.14 eV, which is 90% of their mean size, though those over 0.2 eV had the right sign in 93% of pairs. The only three in oxides (Ga₂O₃ and ZnO) were all about 0.4 eV too shallow (34 to 71% of their depth). HSE06's gaps of GaN and AlN are 8% too narrow, and the other hybrids' 5 to 16% too wide. Oxides' gaps may be further off.", "relaxation_energies": "Missed. 20 were too large by 0.17 eV on average (53% of the measured mean), as an offset and not a factor, and the other hybrids' were larger still. In GaN about 0.07 eV of that comes from how the measured ones are defined. Changes within a host were good to 28%, and those over 0.1 eV had the right sign in 96% of pairs. Ten phonon energies were 37% too low, largely as they leave out the ions beyond the cell.", "light": "Missed. All 16 energies were too low, by 0.45 eV on average (17%; DD-r²SCAN's missed by 12% and HISS's by 11%) and by up to 1.3 in ZnO, though changes over 0.2 eV within a host all had the right sign. Ten widths in GaN were within 11% on average, but their order was unreliable.", "cross_sections": "Missed badly. 30 of 44 got a value. The 16 that release under three times their relaxation energy were off by a median factor of 10, and by up to 10⁵. The other 14 were off by a median factor of about 6,000, and by up to 10¹⁰ or more, nearly all too low, as were all 7 at attractive centres.", "barriers": "Missed. The cross-sections' own had a value for only 11, which missed by 0.02 eV on average, or as much as their size. Of the 16 classical barriers on the curves, 8 were under 0.1 eV, and the rest were 0.12 to 2.3 eV. So a high barrier or a small cross-section here doesn't show that the real capture is slow."}, "known_error": "A random sample, of 69 levels of 25 defects, was repeated in HSE06 in a cell about twice as large, at one k-point. In gaps over 2 eV the levels moved by 0.3% of the gap on average, the relaxation energies by 1.5% of their mean and the barriers by 5% of theirs. In narrower gaps those were 1.3%, 7% and 27%, the last mostly in a few cases. Cross-sections typically moved under twofold, but at worst by over 10⁵ (in Ge). By the later, fuller set of those repeats, about one in nine distances between the minima, and one in seven Huang–Rhys factors, moved by 10% or more. Searching 26 crossings in all coordinates changed their barriers by about 20% of their mean, and lowered 5 by over 0.1 eV. In a small cell, VASP's HSE06 repeated 172 sums of the two relaxation energies to 0.3% of their mean in the wider gaps, and to 0.5% in the narrower. In one more it ended in another electronic state, and was 55% higher. A barrier that rests on an extended curve is rough. Searching 61 defects again, with three times the random moves, found a lower state at 7 of their 183 stable charges (4%).", "definitions": "Q is the mass-weighted distance along the straight line from the higher charge's minimum (x = 0) to the lower's (x = 1). A charge's relaxation energy is its energy at the other's structure above its own minimum. Its phonon energy is from the cell's curvature along Q about that minimum, and its Huang–Rhys factor counts the phonons in its relaxation. A barrier on the curves is the least classical energy at which the two states meet, with the carrier at its band's edge. Tunnelling or a crossing off the line can make a real activation energy far lower, and a repulsive centre's field adds to it. Marcus's is (released − λ)²/4λ, for the mean relaxation energy λ, where the two are within twofold. A capture is inverted if it releases more than the final charge's relaxation energy. Light's energies are vertical ones, between the level and that band's edge. They're given where they lie in the gap and both charges keep the carrier on the defect, and don't show that it glows. A width is at half height, for a Gaussian. It takes one vibration along the line for all those in the cell, and so is narrower than they would give wherever soft and stiff ones both take part. A cross-section is for direct capture by many phonons alone, into one final structure, and is the coefficient over √(3kT/m), with the density-of-states mass. It leaves out capture through excited or hydrogen-like states, other vibrations, Auger capture and light, so a real one can be far larger. The carrier is taken to be in its band, though many oxides trap holes by themselves. A host's atom between the sites, with an empty site beside it, has sometimes just swung aside by about 1 Å, with its bonds whole. A small v is a vacancy.", "notes_with_values_in_HSE06_unless_they_name_another_method": ["In this host HSE06 traps a hole with no defect, about 0.11 eV from its band's edge. So a defect binds one only by as much as its level is deeper than that.", "Some of these results are doubtful; see the notes after them."], "band_gap_eV": {"HSE06": 5.72, "DD-r²SCAN": 6.58, "HISS": 6.58, "r²SCAN": 4.59}, "level_above_valence_band_eV": {"HSE06": 0.61, "DD-r²SCAN": 1.09, "HISS": 1.11, "r²SCAN": -0.02}, "distance_between_the_minima_u½Å": {"HSE06": 3.58, "DD-r²SCAN": 3.66, "HISS": 3.73, "r²SCAN": 3.14}, "longest_move_of_an_atom_Å": {"HSE06": 0.39, "DD-r²SCAN": 0.39, "HISS": 0.4, "r²SCAN": 0.32}, "part_of_each_relaxation_energy_from_ions_beyond_the_cell_eV": 0.28, "states": [{"charge": 1, "net_spin_μB": 2, "structure_in_HSE06": "One F lies between the sites, with 6 O at 2.11 to 2.65 Å and 3 Hf at 2.25 to 2.54 Å.", "relaxation_is_a_rough_one_from_an_extended_curve_in": "HSE06, DD-r²SCAN, HISS and r²SCAN", "relaxation_energy_eV": {"HSE06": 1.14, "DD-r²SCAN": 1.37, "HISS": 1.56, "r²SCAN": 0.93}, "phonon_energy_meV": {"HSE06": 27, "DD-r²SCAN": 28, "HISS": 29, "r²SCAN": 23}, "Huang_Rhys_factor": {"HSE06": 35.0, "DD-r²SCAN": 42.0, "HISS": 48.0, "r²SCAN": 31.0}}, {"charge": 0, "net_spin_μB": 1, "structure_in_HSE06": "One F lies between the sites, with 5 O at 2.07 to 2.54 Å and 3 Hf at 2.24 to 2.45 Å.", "relaxation_energy_eV": {"HSE06": 1.53, "DD-r²SCAN": 1.64, "HISS": 1.73, "r²SCAN": 1.16}, "phonon_energy_meV": {"HSE06": 29, "DD-r²SCAN": 30, "HISS": 30, "r²SCAN": 29}, "Huang_Rhys_factor": {"HSE06": 46.0, "DD-r²SCAN": 49.0, "HISS": 51.0, "r²SCAN": 33.0}}], "electron_capture": {"reaction": "F_i(+1) + e⁻ → F_i(0)", "centre": "attractive", "energy_released_eV": {"HSE06": 5.11, "DD-r²SCAN": 5.5, "HISS": 5.47, "r²SCAN": 4.6}, "barrier_rests_on_an_extended_curve_in": "HSE06, DD-r²SCAN, HISS and r²SCAN", "barrier_on_the_curves_eV": {"HSE06": "over 2.5", "r²SCAN": "over 2.5"}, "Marcus's_barrier_eV": {"HSE06": "over 2.5", "DD-r²SCAN": "over 2.5", "HISS": 2.23, "r²SCAN": "over 2.5"}, "emitted_light_eV": {"HSE06": 3.58, "DD-r²SCAN": 3.86, "HISS": 3.74, "r²SCAN": 3.45}, "its_width_at_0_K_eV": {"HSE06": 0.53, "DD-r²SCAN": 0.58, "HISS": 0.6, "r²SCAN": 0.47}, "doubts_on_the_cross_section": "In HSE06 the capture releases over three times its relaxation energy, where one vibration gives far too little, and other routes usually take over. An attractive centre often captures much faster through its hydrogen-like states.", "direct_multiphonon_cross_section_at_300_K_cm²": {"HSE06": "under 1e-24", "DD-r²SCAN": "under 1e-24", "HISS": "under 1e-24", "r²SCAN": "under 1e-24"}, "in_HSE06": {"coupling_eV_per_u½Å": 0.0047, "coupling_taken_at": "F_i(+1)", "Sommerfeld_factor_at_300_K": 10.0}}, "hole_capture": {"reaction": "F_i(0) + h⁺ → F_i(+1)", "centre": "neutral", "energy_released_eV": {"HSE06": 0.61, "DD-r²SCAN": 1.09, "HISS": 1.11, "r²SCAN": -0.02}, "barrier_rests_on_an_extended_curve_in": "HSE06, DD-r²SCAN, HISS and r²SCAN", "barrier_on_the_curves_eV": {"HSE06": 0.09, "DD-r²SCAN": 0.02, "HISS": 0.04}, "Marcus's_barrier_eV": {"HSE06": 0.1, "DD-r²SCAN": 0.03, "HISS": 0.04, "r²SCAN": 0.27}, "absorbed_light_that_frees_the_carrier_eV": {"HSE06": 2.14, "DD-r²SCAN": 2.72, "HISS": 2.84, "r²SCAN": 1.14}, "doubts_on_the_cross_section": "A value over 1.4e-14 cm² passes what s-wave scattering allows at 300 K, so it only shows that the capture is very fast.", "direct_multiphonon_cross_section_at_300_K_cm²": {"HSE06": 2.8e-15, "DD-r²SCAN": 3.2e-14, "HISS": 1.5e-14, "r²SCAN": 1.8e-18}, "its_range_among_the_hybrids_in_decades": 1.1, "in_HSE06": {"coupling_eV_per_u½Å": 0.037, "coupling_taken_at": "F_i(+1)", "Sommerfeld_factor_at_300_K": 1.0, "coefficient_at_300_K_cm³_per_s": 1.8e-08, "cross_section_cm²": {"150 K": 1.3e-15, "450 K": 4.2e-15}, "its_activation_energy_near_300_K_eV": 0.03}}, "agreement_between_methods": {"the_level_lies": {"in the gap's lower half": "HSE06, DD-r²SCAN and HISS", "outside the gap": "r²SCAN"}, "the_lower_barrier_on_the_curves_is": {"the hole's": "HSE06, DD-r²SCAN, HISS and r²SCAN"}, "the_electron's_capture_is": {"inverted": "HSE06, DD-r²SCAN, HISS and r²SCAN"}, "the_hole's_capture_is": {"not inverted": "HSE06, DD-r²SCAN, HISS and r²SCAN"}, "range_of_λ_among_the_hybrids_as_percent_of_its_mean": 20}, "atoms_in_HSE06": {"orbital_that_takes_the_carrier": "By Löwdin's projections at x = 0.5 and one k-point, which can make like atoms differ, it has 60% on O1 (mostly p), 13% on O8 (mostly p) and 8% on F1 (mostly p), and 3% on the half of the atoms that is furthest from the defect.", "bonds_and_near_distances_that_change_most_Å_from_+1_to_0": ["F1–O1 2.11 → 2.36", "Hf2–O1 2.209 → 2.061", "O7–Hf2 2.170 → 2.292", "Hf1–O1 2.285 → 2.169", "Hf4–O1 2.139 → 2.028", "Hf2–F1 2.263 → 2.355", "Hf3–F1 2.540 → 2.453"], "columns": "atom | place at x = 0, in Å from the defect's middle | move to x = 1, in Å | moments at x = 0 and 1, in μB | Bader charges likewise", "nearest_atoms": ["F1 | 0.00 0.00 0.00 | -0.13 -0.19 -0.31 | 0.18 0.11 | -0.72 -0.77", "O1 | -0.18 1.55 1.42 | 0.01 -0.07 -0.06 | 0.73 0.00 | -0.86 -1.35", "O2 | 0.64 0.78 -1.89 | 0.03 0.05 -0.02 | 0.67 0.69 | -0.90 -0.88", "Hf1 | -0.83 1.96 -0.73 | 0.03 -0.05 0.06 | 0.01 0.01 | 2.80 2.79", "Hf2 | -1.24 -0.34 1.86 | 0.07 0.07 -0.06 | 0.01 0.00 | 2.79 2.79", "O3 | -2.37 0.79 0.24 | -0.04 0.00 -0.01 | 0.00 0.00 | -1.40 -1.40", "O4 | 0.97 -2.27 -0.52 | 0.06 -0.08 -0.02 | 0.01 0.00 | -1.34 -1.35", "Hf3 | 2.12 -0.72 -1.21 | -0.03 -0.01 0.01 | 0.01 0.01 | 2.79 2.79", "O5 | 0.50 -1.36 2.15 | 0.03 0.02 -0.05 | 0.00 0.00 | -1.35 -1.36", "O6 | -1.92 -1.78 0.45 | 0.00 0.00 0.00 | 0.00 0.00 | -1.40 -1.40", "Hf4 | 1.79 2.37 1.45 | -0.13 -0.03 0.02 | 0.00 0.00 | 2.76 2.76", "O7 | -2.30 -1.82 3.04 | 0.00 -0.01 0.00 | 0.00 0.00 | -1.40 -1.41", "O8 | 0.50 3.80 2.15 | 0.05 0.13 -0.01 | 0.10 0.00 | -1.30 -1.35"]}, "curves_in_HSE06": {"columns": "x | Q in u½Å | the cell's energy in eV above its own minimum, of F_i(+1) | of F_i(0). Brackets mark a point that the curve leaves out, as one charge's electrons are changing their state there or before it, and a dash one that wasn't obtained.", "points": ["-1.43 | -5.12 | 2.603 | –", "-1.06 | -3.81 | 1.408 | –", "-0.71 | -2.54 | 0.611 | –", "-0.36 | -1.30 | 0.154 | (1.705)", "0.00 | 0.00 | 0.000 | 1.248", "0.25 | 0.89 | 0.069 | 0.726", "0.50 | 1.79 | 0.260 | 0.326", "0.75 | 2.68 | 0.524 | 0.082", "1.00 | 3.58 | (0.648) | 0.000", "1.33 | 4.75 | (0.785) | 0.143", "1.67 | 5.97 | (1.224) | 0.606", "2.01 | 7.19 | (2.000) | 1.409", "2.36 | 8.45 | (3.174) | 2.614"]}, "host_crystal": {"primitive_cell_Å": ["5.1136 0.0000 -0.0068", "0.0000 5.1816 0.0000", "-0.8647 0.0000 5.2237"], "supercell_matrix": [[-1, 2, -1], [1, 2, 1], [2, -1, -1]], "nearest_image_Å": 12.4, "means_over_directions_in_r²SCAN": {"optical_permittivity": 4.55, "static_permittivity": 17.6, "mean_longitudinal_optical_phonon_meV": 83}, "masses_of_one_band_and_valley_in_HSE06": {"electron": {"density_of_states": 1.6, "harmonic_mean": 1.3}, "hole": {"density_of_states": 3.1, "harmonic_mean": 2.7}}}, "notes_on_the_results": {"notes_with_values_in_HSE06_unless_they_name_another_method": ["The search for starts, in HSE06 or r²SCAN, met a state well under its own lowest F_i(+1), at this charge or another, in which the host had rearranged further or another defect had formed. That state wasn't taken as a start.", "This F_i(0) lies 0.07 eV above the lowest that was found at that charge, and so is metastable. The level between the two charges' lowest states is at 0.54 eV from the valence band's edge.", "In r²SCAN the level lies outside the gap, so one of the two charges would give up its carrier to a band."]}, "run_times": ["HSE06 relaxation and search for lower electronic states in our DFT code, 4 runs (145 atoms): 43 to 89 s each on one H100.", "HSE06 in our DFT code: both charges' relaxations, the points of both curves, and the searches for lower electronic states (145 atoms): 290 s on one H100.", "HSE06 relaxation of the perfect supercell, and band edges in the primitive cell, in our DFT code (144 atoms): 19 s on one H200.", "HSE06 electron–phonon couplings with the band edges in our DFT code (145 atoms): 119 s on one H100.", "DD-r²SCAN in our DFT code: both charges' relaxations, the points of both curves, and the searches for lower electronic states (145 atoms): 422 s on one H100.", "DD-r²SCAN relaxation of the perfect supercell, and band edges in the primitive cell, in our DFT code (144 atoms): 26 s on one H200.", "HISS in our DFT code: both charges' relaxations, the points of both curves, and the searches for lower electronic states (145 atoms): 367 s on one H100.", "HISS relaxation of the perfect supercell, and band edges in the primitive cell, in our DFT code (144 atoms): 49 s on one H200.", "r²SCAN in our DFT code: both charges' relaxations, the points of both curves, and the searches for lower electronic states (145 atoms): 2,806 s on 32 vCPUs (AMD EPYC 9755).", "r²SCAN relaxation of the perfect supercell, and band edges in the primitive cell, in our DFT code (144 atoms): 21 s on 32 vCPUs (AMD EPYC)."]}